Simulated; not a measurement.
{"formula": "LaMgPtAl", "space_group": "Cmc2_1", "property": "plasma frequency and Fermi velocity", "method": {"name": "r²SCAN", "program": "The DFT code and BoltzTraP2 26.3.1", "known_error": "In our tests on 28 metals, its plasma frequencies missed the measured ones by 13% in the median and were mostly too high, most of all in the magnets Fe and FeSn, at 1.7 and 2.6 times the measured."}, "notes": ["BoltzTraP2 interpolated the bands from 505 irreducible k-points. The sums over the Fermi surface are at 300 K, without spin–orbit coupling. The plasma frequency is Drude's, unscreened. All electrons are taken to have one mean free path λ, which isn't calculated. Correlations that make electrons heavier are left out."], "values": {"plasma_frequency_eV": 3.12, "rms_fermi_velocity_1e5_m_per_s": 4.52, "resistivity_times_mean_free_path_1e-16_ohm_m2": 23.9, "lowest_plasma_frequency_eV": 2.88, "highest_plasma_frequency_eV": 3.25, "resistivity_times_mean_free_path_along_best_axis_1e-16_ohm_m2": 22.2, "resistivity_times_mean_free_path_along_worst_axis_1e-16_ohm_m2": 27.4}, "structure": {"cell": {"a": 4.441, "b": 10.36, "c": 7.611}, "sites": [["La", "4a", 0, 0.0614, 0], ["Mg", "4a", 0, 0.3455, 0.1814], ["Pt", "4a", 0, 0.218, 0.4865], ["Al", "4a", 0, 0.3386, 0.7934]], "relaxed_in": "r²SCAN", "starting_structure": "a calculated one from the Open Quantum Materials Database"}, "ground_state": {"method": "r²SCAN", "program": "dft", "energy_above_hull_meV_per_atom": 14, "magnetic_order": "none"}, "notes_on_the_results": {"notes": ["The plasma frequency is 3.25 eV along a, 3.21 along c and 2.88 along b, with a root mean square of 3.12. On their own k-mesh, these sums have 0.40 states per eV and atom at the Fermi level.", "The resistivity times λ is 22.2 × 10⁻¹⁶ Ω m² along c, 22.7 along a and 27.4 along b, with a harmonic mean of 23.9."]}, "run_times": {"this_property": ["r²SCAN single point with band energies (8 atoms, 300 k-points, bands at 90 k-points): 37 s on 4 vCPUs (AMD EPYC).", "r²SCAN single point with band energies, 4 runs (8 atoms, 300 k-points): from 15 s (bands at 228 k-points) to 22 s (bands at 320 k-points) on 16 vCPUs (AMD EPYC), summing to 77 s.", "BoltzTraP2, band interpolation and Boltzmann transport, 3 runs (8 atoms): from 3 s (5 bands, 228 irreducible k-points) to 5 s (5 bands, 505 irreducible k-points) on 4 vCPUs (AMD EPYC), summing to 12 s.", "Together these used 24 vCPU-minutes."]}}